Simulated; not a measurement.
{"formula": "ZnMoTeO6", "space_group": "P2_12_12", "property": "electric field gradients and quadrupole couplings", "method": {"name": "r²SCAN+rVV10", "program": "dft", "known_error": "In our tests on 74 crystals, 83 quadrupole couplings of various elements lay typically 10% from the measured ones, and within 25% four times in five, though small ones can be far off."}, "notes": ["The gradients are for atoms at rest. Vzz is the tensor's principal value of largest size. A coupling is the size of eQVzz/h, for the isotope's tabulated quadrupole moment Q (Stone, IAEA, INDC(NDS)-0833, 2021). A site's number counts its element's sites in the structure's order.", "Spin–orbit coupling is left out, which can move the gradients at and beside Te. In our tests it moved some heavy elements' by next to nothing, and Bi's in Bi₂Se₃ by over half.", "The remaining notes are on the crystal's structure and ground state.", "In a wide-gap oxide of Ti, V, Nb, Ta, Mo or W, the gap in r²SCAN+rVV10 is typically 0 to 15% below the measured edge of absorption, by our tests."], "caution": "Some of these results are doubtful; see the notes after them.", "structure": {"cell": {"a": 5.019, "b": 5.241, "c": 8.812}, "sites": [["Zn", "2a", 0, 0, 0.0237], ["Mo", "2b", 0, 0.5, 0.6892], ["Te", "2b", 0, 0.5, 0.2478], ["O", "4c", 0.1523, 0.2845, 0.5722], ["O", "4c", 0.2238, 0.6745, 0.1072], ["O", "4c", 0.2367, 0.1772, 0.2068]], "relaxed_in": "r²SCAN+rVV10", "starting_structure": "a measured one from the Crystallography Open Database"}, "values": {"sites": {"Zn": {"Vzz_1e21_V_per_m2": -3.15, "asymmetry": 0.7, "Vzz_axis": "at 35° to its shortest bond (to O)", "isotope": "67Zn", "quadrupole_coupling_size_MHz": 9.3, "highest_NQR_line_MHz": 2.59}, "Mo": {"Vzz_1e21_V_per_m2": -9.6, "asymmetry": 0.6, "isotope": "95Mo", "quadrupole_coupling_size_MHz": 5.11, "highest_NQR_line_MHz": 1.44}, "Te": {"Vzz_1e21_V_per_m2": -49.7, "asymmetry": 0.6}, "O1": {"Vzz_1e21_V_per_m2": -1.38, "asymmetry": 0.71, "isotope": "17O", "quadrupole_coupling_size_MHz": 0.855, "highest_NQR_line_MHz": 0.238}, "O2": {"Vzz_1e21_V_per_m2": 10.1, "asymmetry": 0.46, "isotope": "17O", "quadrupole_coupling_size_MHz": 6.23, "highest_NQR_line_MHz": 1.8}, "O3": {"Vzz_1e21_V_per_m2": 6.33, "asymmetry": 0.82, "isotope": "17O", "quadrupole_coupling_size_MHz": 3.92, "highest_NQR_line_MHz": 1.07}}}, "ground_state": {"method": "r²SCAN+rVV10", "program": "dft", "energy_above_hull_meV_per_atom": 13, "magnetic_order": "none"}, "notes_on_the_results": {"notes": ["Where the asymmetry is near 1, Vzz's sign and axis say little."]}, "run_times": {"this_property": ["r²SCAN+rVV10 single point with electric field gradients (18 atoms, 150 k-points): 21 s on 4 vCPUs (AMD EPYC)."]}}